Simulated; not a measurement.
{"formula": "Sr6Bi2AsS", "space_group": "P2_1/c", "property": "electric field gradients and quadrupole couplings", "method": {"name": "r²SCAN+rVV10", "program": "dft", "known_error": "In our tests on 74 crystals, none a known magnet or with a U, 83 quadrupole couplings lay typically 10% from the measured ones, but small ones can be far off, and in four salts with nearly degenerate d orbitals Fe's Mössbauer splittings were mostly 1.6 to 3 times too large."}, "notes": ["The gradients are for atoms at rest. Vzz is the tensor's principal value of largest size. A coupling is the size of eQVzz/h, for the isotope's tabulated quadrupole moment Q (Stone, IAEA, INDC(NDS)-0833, 2021, and for Bi arXiv:2503.19488). A site's number counts its element's sites in the structure's order. The gradients are calculated with harder PAW data than usual, which can change the gradients at elements other than Bi by about a tenth.", "Spin–orbit coupling is left out, which can move the gradients at and beside Bi. In our tests it moved some heavy elements' by next to nothing, and Bi's in Bi₂Se₃ by over half.", "The gradients are those of the magnetic state, whose order, uneven filling of the orbitals or slight distortion can give a site a gradient or an asymmetry that the structure's symmetry forbids. Where it makes a site's atoms differ, the largest is given. An NQR line leaves out the hyperfine field of that order, which would split it."], "caution": "Some of these results are doubtful; see the notes after them.", "values": {"sites": {"Sr1": {"Vzz_1e21_V_per_m2": 6.21, "asymmetry": 0.83, "isotope": "87Sr", "quadrupole_coupling_size_MHz": 45.8, "highest_NQR_line_MHz": 7.19}, "Sr2": {"Vzz_1e21_V_per_m2": -7.47, "asymmetry": 0.01, "isotope": "87Sr", "quadrupole_coupling_size_MHz": 55.1, "highest_NQR_line_MHz": 9.18}, "Sr3": {"Vzz_1e21_V_per_m2": -5.96, "asymmetry": 0.17, "isotope": "87Sr", "quadrupole_coupling_size_MHz": 43.9, "highest_NQR_line_MHz": 7.31}, "Bi": {"Vzz_1e21_V_per_m2": -14.9, "asymmetry": 0.54, "Vzz_axis": "towards a neighbouring Sr", "isotope": "209Bi", "quadrupole_coupling_size_MHz": 152, "highest_NQR_line_MHz": 24.7}, "As": {"Vzz_1e21_V_per_m2": -5.36, "asymmetry": 0.83, "isotope": "75As", "quadrupole_coupling_size_MHz": 40.3, "highest_NQR_line_MHz": 22.4}, "S": {"Vzz_1e21_V_per_m2": -1.91, "asymmetry": 0.86, "isotope": "33S", "quadrupole_coupling_size_MHz": 3.21, "highest_NQR_line_MHz": 1.79}}}, "structure": {"cell": {"a": 7.609, "b": 8.625, "c": 13.474, "beta": 124.27}, "sites": [["Sr", "4e", 0.1275, 0.0444, 0.2518], ["Sr", "4e", 0.239, 0.6911, 0.0591], ["Sr", "4e", 0.3847, 0.1898, 0.0612], ["Bi", "4e", 0.2898, 0.0939, 0.7479], ["As", "2a", 0, 0, 0], ["S", "2d", 0.5, 0, 0.5]], "relaxed_in": "r²SCAN+rVV10", "starting_structure": "a calculated one from the Alexandria database"}, "ground_state": {"method": "r²SCAN+rVV10", "program": "dft", "energy_above_hull_meV_per_atom": 102, "magnetic_order": "ferromagnetic", "kind_of_order_is_decided_in_this_method": false}, "notes_on_the_results": {"notes": ["By Löwdin's projections, Bi's p orbital along the axis of Vzz holds 1.34 electrons, and the two across it 1.32 each on average. These counts move charge from anions to cations, so they compare only between sites with like neighbours, and to about 0.03 electron. In our tests an imbalance of under 0.2 electron followed the gradient poorly.", "At Sr1, Sr2, Sr3, As and S, a coarser mesh of k-points may change the gradient by up to a quarter, or by 0.04 × 10²¹ V/m² where it is small.", "Where the asymmetry is near 1, Vzz's sign and axis say little.", "The remaining notes are on the crystal's structure and ground state.", "DFT often gives a metal weak moments that the real one lacks, so this one's may not be real."]}, "run_times": {"this_property": ["r²SCAN+rVV10 single point with electric field gradients (20 atoms, 294 k-points, spin-polarised, 800 eV cutoff): 6.1 min on 32 vCPUs (Intel Xeon).", "r²SCAN+rVV10 single point with electric field gradients (20 atoms, 120 k-points, spin-polarised, 800 eV cutoff): 5.4 min on 16 vCPUs (Intel Xeon).", "r²SCAN+rVV10 single point (20 atoms, 120 k-points, spin-polarised): 4.1 min on 16 vCPUs (Intel Xeon).", "Together these used 5.8 vCPU-hours."]}}